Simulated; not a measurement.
{"formula": "AgCuF3", "space_group": "C2/c", "property": "magnetic ground state among collinear orders", "method": {"name": "r²SCAN", "program": "dft", "known_error": "On insulators without a U in our tests, it told rightly whether a magnet has a net moment or is an antiferromagnet in 124 of 135, missed measured ordered moments by 0.4 μB on average, and gave an order to 9 of 22 that really have none. Its competing phases and elements may have used one too. Put on one zero, their energies agreed within 0.13 meV per atom in nine of ten, but about one magnetic run in fifty ended in another state."}, "notes": ["The moments are spins alone, and a site's is that within a sphere whose radius is about 0.4 of its atom's shortest bond.", "A label such as F2 counts that element's sites, in the structure's order."], "caution": "Some of these results are doubtful; see the notes after them.", "values": {"magnetic_order": "antiferromagnetic", "kind_of_order_is_decided_in_this_method": false, "net_moment_μB_per_formula_unit": 0.0, "site_moments_μB": {"Cu": [0.74, -0.74], "F2": [0.06, -0.06]}, "list_of_orders_from_another_structure_or_filling": [{"order": "parallel spins", "energy_meV_per_magnetic_atom": 0}, {"order": "spins opposed in 1/6 of the Cu–Cu pairs at 3.93 Å", "energy_meV_per_magnetic_atom": 14.2}, {"order": "the ground state's order (spins opposed in 1/3 of the Cu–Cu pairs at 3.93 Å)", "energy_meV_per_magnetic_atom": 27}, {"order": "spins opposed in half of the Cu–Cu pairs at 3.93 Å", "energy_meV_per_magnetic_atom": 37}, {"order": "spins opposed in all of the Cu–Cu pairs at 3.93 Å (0.6 μB on Cu)", "energy_meV_per_magnetic_atom": 156}]}, "structure": {"cell": {"a": 9.457, "b": 5.813, "c": 5.581, "beta": 125.6}, "sites": [["Ag", "4e", 0, 0.2423, 0.25], ["Cu", "4c", 0.25, 0.25, 0], ["F", "4e", 0, 0.8016, 0.25], ["F", "8f", 0.2303, 0.4208, 0.694]], "relaxed_in": "r²SCAN", "starting_structure": "a calculated one from the Materials Project"}, "ground_state": {"method": "r²SCAN", "program": "dft", "energy_above_hull_meV_per_atom": 0}, "notes_on_the_results": {"notes": ["By their coarse meshes of k-points, the list's energies can be several meV off.", "The runs in the list of orders had another structure, spin state or filling of the orbitals than the ground state, so their energies don't measure the coupling of its spins.", "The crystal's relaxation began in space group R-3c with 10 atoms in the primitive cell, and didn't keep that symmetry.", "The magnetic order is undecided, since the states that were compared may fill their orbitals differently. The values are for the one that ends lowest. Spins are opposed in all of the Cu–Cu pairs at 3.85 Å and in none at 4.03 Å. The spins form alternating (100) layers, 3.8 Å apart. The pairs that F bridges at over 140° are Cu–F–Cu at 3.85 Å (162°), all opposed; and Cu–F–Cu at 4.03 Å (152°), all parallel.", "This is the lowest state found from 11 collinear starts. The list's distances and energies, per Cu, are from rougher runs with fewer k-points, on the structure to which parallel spins first relaxed. With the two compared states relaxed and with the full k-points, this state lies 26 meV per Cu below parallel spins. The list leaves out further states, from +97 up. In the list, the states at 0, +14.2, +37 and +156 are metals.", "This order ends lower than in the list, after a relaxation that strains the crystal by up to 4.0% and shifts atoms by up to 0.28 Å.", "This order drops a symmetry axis through the Cu ions, whose partly filled d level can then take a filling of its orbitals that parallel spins may have missed. So its difference from parallel spins may not be a coupling of the spins, and the order is in doubt.", "Parallel spins gain 95 meV per Cu by a distortion that changes the crystal's symmetry, to which an opposed order led, and the comparison allows for that.", "Without a U, the gap in r²SCAN of a compound with moments on an open d shell can be several times too narrow."]}}